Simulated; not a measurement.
{"title": "On amorphous HfF₄, one Hf atom takes 2 Me₂amd in exchange for the surface's halide", "sort": "ligand exchange", "process": "A model of a step in thermal atomic layer etching. Materials and reagents are varied systematically, so this pair needn't be a known or workable etch.", "surface": "amorphous HfF₄. The reacting atom is one of the top Hf atoms, chosen for its low coordination. It starts with 6 F as neighbours, of which 2 F are terminal.", "notation": "Each energy is that of its equation's right side less the left, so it's negative where energy is released. What isn't in square brackets is a gas. Me₂amd is N,N'-dimethylacetamidinate.", "series": [{"series": "On fluorides and fluorinated surfaces, a metal atom takes 2 Me₂amd in exchange for the surface's halide", "what_changes": "the surface", "here": "amorphous HfF₄"}, {"series": "On surfaces of HfF₄, a metal atom takes 2 Me₂amd in exchange for the surface's halide", "what_changes": "the face or the site", "here": "amorphous HfF₄"}, {"series": "On amorphous HfF₄, one Hf atom takes 2 of an anionic ligand in exchange for the surface's halide", "what_changes": "the ligand", "here": "Me₂amd"}, {"series": "On amorphous HfF₄, one Hf atom takes one Me₂amd after another", "what_changes": "their number", "here": 2}], "method": {"slab": "The slab is the lowest of 16 melts that were quenched within about 25 ps by the learned potential PET-MAD with D3(BJ). Both its sides were relaxed in r²SCAN+rVV10 before its lowest atoms were held. For this record DFT relaxed all but the 41 held atoms of the slab's 105 (Hf₂₁F₈₄), in a periodic cell of 11.80 by 11.80 Å at 90° (1.39 nm²) that is 30 Å high.", "dft": "Plane-wave PAW DFT in our DFT code, with a cutoff of 570 eV (around which the plane waves fade out), the Γ point alone, Gaussian smearing of 0.02 eV and a dipole correction. Each gas is one molecule in a box, at the same cutoff. Structures were converged on r²SCAN+rVV10's own forces, to 0.03 eV/Å unless a doubt says otherwise, by our optimiser, in which a learned potential only chooses the next point. Each energy is then a single point with a search for lower electronic states, magnetic ones included. The values in HSE06-D3(BJ), rev-vdW-DF2, RPBE and ωB97M-V are such single points on r²SCAN+rVV10's structures, and not those methods' own minima or saddles. RPBE has no dispersion term, so can put a state that dispersion binds, as it does a large adsorbed molecule, far too high.", "search": "Each changed surface was searched with the potential PET-MAD-S 1.6, learned from r²SCAN without spin, with D3(BJ) added, in 144 to 480 relaxations from random starts, short hot dynamics, ligands placed anew and hops of anions. Only forms in which every ligand is whole and bonded to the reacting atom, and no other metal atom has moved by over 1.6 Å, were counted. Those counts include a deeper search, from new starts and with more moves of anions, for the surface with 2 Me₂amd on its Hf atom and 2 F fewer and the surface without its Hf atom and 4 F. Molecules' shapes and spins were searched with the learned potential OrbMol-v2. DFT relaxed the lowest one or few of each, and its own lowest is given. A lower form may exist."}, "known_errors": ["This sort missed our check against the temperatures at which chlorosilanes and TiCl₄ begin to etch fluoride powders, which tests only an order. Over 17 cases, the energy of an atom's whole removal from one flat face in r²SCAN+rVV10 put 28 of 38 like pairs (74%) in the measured order, where the mark was 75% and chance gives 50%. Those cases rest on seven slabs, and no other ligand or sort of surface was tested.", "A search with twice the effort and another seed led DFT to a form of one of the changed surfaces over 0.1 eV lower in 11 of 46 repeated cases (by up to 1.33 eV). Those repeats were made without any deeper search. On halides, slabs with 1.5 to 2.1 times the atoms changed 12 cases' energies by 0.076 eV on average (2.1% of their mean size), and by at most 0.22. VASP, on the same structures and where it found the same total moments, changed 26 cases' energies by 0.035 eV on average (1.3% of their mean size), and by at most 0.18. A finer k-mesh changed 24 cases' energies by 0.007 eV on average (0.2% of their mean size), and by at most 0.08.", "With two or more ligands on the atom, one search alone can miss a far lower form. ", "Molecules and crystals passed our check of the changes between like cases, against measured or tabulated enthalpies, which include the vibrations that these energies lack. r²SCAN+rVV10's mean errors, with their shares of the enthalpies' mean size, were 0.17 eV (5%) for 19 sublimations of halides, 0.10 eV (9%) for 13 gaseous dimers and adducts, 0.31 eV (33%) for 9 gas reactions that each exchange two to four F for Cl (half of it from InF₃ alone) and 0.33 eV (35%) for 4 reactions that form gaseous acetylacetonates. In the first two groups its values mostly lie above the enthalpies. On r²SCAN+rVV10's structures the four shares were 4, 8, 50 and 52% in HSE06-D3(BJ); 11, 10, 39 and 46% in rev-vdW-DF2; 43, 42, 41 and 53% in RPBE; 4, 5, 35 and 24% in ωB97M-V.", "Energies are electronic ones, extrapolated to no smearing, with no zero-point, thermal or entropy terms and no spin–orbit coupling. They hold for this slab and coverage, and the slab's size wasn't varied for this case.", "These are differences between minima. No barrier was calculated, nor any decomposition of the ligands, and each gas is the one written molecule, though some would condense or form larger ones."], "doubts": ["An amorphous surface has many unlike sites, and this is one site of one small model."], "values": [{"quantity": "energy to take up the last ligand from its acid", "definition": "[the surface with 1 Me₂amd on its Hf atom and 1 F fewer] + H(Me₂amd) → [the surface with 2 Me₂amd on its Hf atom and 2 F fewer] + HF", "eV": {"r²SCAN+rVV10": 0.63, "HSE06-D3(BJ)": 0.65, "rev-vdW-DF2": 0.77, "RPBE": 2.27, "ωB97M-V": 0.55}, "agreement": "The 4 methods with dispersion agree on the sign, and span 0.22 eV, or 35% of r²SCAN+rVV10's value. RPBE, without dispersion, has the same sign as r²SCAN+rVV10."}, {"quantity": "energy for the atom to leave with its ligands", "definition": "[the surface with 2 Me₂amd on its Hf atom and 2 F fewer] → [the surface without its Hf atom and 4 F] + HfF₂(Me₂amd)₂", "eV": {"r²SCAN+rVV10": 3.55, "HSE06-D3(BJ)": 3.22, "rev-vdW-DF2": 2.59, "ωB97M-V": 3.61}}, {"quantity": "energy for the atom to leave as its plain halide", "definition": "[the starting surface] → [the surface without its Hf atom and 4 F] + HfF₄", "eV": {"r²SCAN+rVV10": 3.0, "HSE06-D3(BJ)": 2.72, "rev-vdW-DF2": 2.23, "ωB97M-V": 3.05}}, {"quantity": "energy of the whole removal from this site", "definition": "[the starting surface] + 2 H(Me₂amd) → [the surface without its Hf atom and 4 F] + HfF₂(Me₂amd)₂ + 2 HF", "eV": {"r²SCAN+rVV10": 3.64, "HSE06-D3(BJ)": 3.25, "rev-vdW-DF2": 2.94, "RPBE": 1.93, "ωB97M-V": 3.58}, "agreement": "The 4 methods with dispersion agree on the sign, and span 0.70 eV, or 19% of r²SCAN+rVV10's value. RPBE, without dispersion, has the same sign as r²SCAN+rVV10."}], "notes": ["In the search for the surface with 2 Me₂amd on its Hf atom and 2 F fewer, the learned potential met a form 0.59 eV below its own lowest, in which a ligand was no longer bonded to the reacting atom, and which DFT didn't calculate. That form was passed over, so the state may be metastable."], "states": {"about": "All of these are r²SCAN+rVV10's, unless a key names another method. An atom's number is its place in the cell, and a bonded neighbour is any atom within about 1.3 times the sum of the covalent radii. A slab's gap and edges are those of the whole thin slab at its k-points, surface states and underside included, so they aren't the material's own. Where a molecule has no bound empty level, its LUMO is a state of its box. The dipole is the whole cell's, and is positive where its positive end is on top. Numbers differ from state to state. Positions are those of the reacting atom, its ligands and their bonded neighbours, or of the atoms around a vacancy, with the vacuum along +z.", "each": [{"state": "the starting surface", "formula": "Hf₂₁F₈₄", "bonded_neighbours_Å": {"Hf101": "F58 1.88, F29 1.88, F81 2.06, F43 2.08, F40 2.08, F64 2.14"}, "bonds_that_tie_it_to_the_surface_Å": {"Hf101": [2.06, 2.08, 2.08, 2.14]}, "bader_charges_e": {"Hf101": 2.89}, "gap_eV": {"r²SCAN+rVV10": 6.51, "HSE06-D3(BJ)": 8.09}, "band_edges_from_the_vacuum_eV": {"r²SCAN+rVV10": {"highest_filled": -10.42, "lowest_empty": -3.9}, "HSE06-D3(BJ)": {"highest_filled": -11.54, "lowest_empty": -3.45}}, "dipole_e_Å": 0.31, "positions_Å": "F29 11.54 6.23 16.30; F40 10.16 8.56 15.70; F43 10.86 7.35 13.63; F58 8.60 5.91 16.45; F64 8.46 6.97 13.86; F81 10.44 4.86 14.20; Hf101 9.96 6.53 15.32"}, {"state": "the surface with 1 Me₂amd on its Hf atom and 1 F fewer", "formula": "Hf₂₁C₄H₉N₂F₈₃", "other_starts_relaxed_by_dft_lie_higher_by_eV": [0.0, 0.01, 0.15], "bonded_neighbours_Å": {"Hf100": "F29 1.90, F43 2.11, F58 2.14, F64 2.15, F40 2.19, N105 2.14, N109 2.15, C107 2.57"}, "bonds_that_tie_it_to_the_surface_Å": {"Hf100": [2.11, 2.14, 2.15, 2.19]}, "ligands'_bonds_to_metal_atoms_Å": ["Me₂amd: N105–Hf100 2.14, C107–Hf100 2.57, N109–Hf100 2.15"], "rise_from_its_starting_place_Å": 0.09, "bader_charges_e": {"Hf100": 2.79, "N105": -1.34, "N109": -1.32, "sum over the ligands": -0.45}, "gap_eV": {"r²SCAN+rVV10": 3.38, "HSE06-D3(BJ)": 4.43}, "dipole_e_Å": 1.18}, {"state": "the surface with 2 Me₂amd on its Hf atom and 2 F fewer", "formula": "Hf₂₁C₈H₁₈N₄F₈₂", "other_starts_relaxed_by_dft_lie_higher_by_eV": [0.01, 0.14, 0.38], "bonded_neighbours_Å": {"Hf99": "F42 2.10, F79 2.23, F39 2.26, F62 2.61, N108 2.14, N104 2.16, N123 2.17, N119 2.21, C106 2.61, C121 2.65"}, "bonds_that_tie_it_to_the_surface_Å": {"Hf99": [2.1, 2.23, 2.26, 2.61]}, "ligands'_bonds_to_metal_atoms_Å": ["Me₂amd: N104–Hf99 2.16, C106–Hf99 2.61, N108–Hf99 2.14", "Me₂amd: N119–Hf99 2.21, C121–Hf99 2.65, N123–Hf99 2.17"], "rise_from_its_starting_place_Å": 0.36, "bader_charges_e": {"Hf99": 2.71, "N104": -1.39, "N108": -1.33, "N119": -1.33, "N123": -1.36, "sum over the ligands": -0.96}, "gap_eV": {"r²SCAN+rVV10": 2.9, "HSE06-D3(BJ)": 3.94}, "band_edges_from_the_vacuum_eV": {"r²SCAN+rVV10": {"highest_filled": -5.19, "lowest_empty": -2.29}, "HSE06-D3(BJ)": {"highest_filled": -5.76, "lowest_empty": -1.83}}, "dipole_e_Å": 1.51, "positions_Å": "F39 10.47 8.75 15.80; F42 11.09 7.35 13.90; F62 8.54 7.00 13.88; F79 10.50 4.95 14.07; Hf99 10.36 6.49 15.68; N104 8.63 5.29 16.13; C105 7.95 4.21 15.51; C106 8.22 6.08 17.10; C107 6.93 5.99 17.84; N108 9.14 7.02 17.35; C109 8.92 8.09 18.29; H110 7.96 4.37 14.44; H111 8.48 3.28 15.72; H112 6.92 4.13 15.85; H113 6.33 6.89 17.63; H114 6.34 5.12 17.56; H115 7.12 5.97 18.91; H116 9.79 8.75 18.29; H117 8.79 7.71 19.31; H118 8.04 8.69 18.04; N119 12.27 6.78 16.75; C120 13.07 7.79 17.42; C121 12.35 5.50 17.13; C122 13.37 4.95 18.06; N123 11.38 4.80 16.57; C124 11.15 3.38 16.74; H125 14.03 7.95 16.93; H126 12.54 8.73 17.43; H127 13.27 7.52 18.46; H128 13.51 3.89 17.92; H129 13.04 5.11 19.10; H130 14.32 5.46 17.93; H131 10.47 3.18 17.57; H132 10.70 2.98 15.84; H133 12.08 2.83 16.91"}, {"state": "H(Me₂amd)", "formula": "C₄H₁₀N₂", "other_starts_relaxed_by_dft_lie_higher_by_eV": [0.05], "bonded_neighbours_Å": {"H1": "N2 1.00"}, "bader_charges_e": {"H1": 0.39, "N6": -1.24}}, {"state": "HF", "formula": "HF", "bonded_neighbours_Å": {"H1": "F2 0.92"}, "bader_charges_e": {"H1": 0.72, "F2": -0.72}}, {"state": "the surface without its Hf atom and 4 F", "formula": "Hf₂₀F₈₀", "other_starts_relaxed_by_dft_lie_higher_by_eV": [0.06, 0.06, 0.12, 0.28], "bonded_neighbours_Å": {"F39": "Hf86 2.06, Hf93 2.19", "F60": "Hf91 1.89", "Hf86": "F40 1.87, F39 2.06, F75 2.07, F38 2.09, F29 2.10, F41 2.11, F4 2.19", "Hf85": "F17 2.03, F23 2.03, F69 2.04, F49 2.05, F10 2.07, F77 2.08, F63 2.14", "Hf91": "F60 1.89, F30 1.95, F72 2.06, F28 2.10, F66 2.12, F59 2.15, F26 2.18", "F54": "Hf88 1.89", "F77": "Hf85 2.08, Hf99 2.17", "Hf88": "F34 1.89, F54 1.89, F79 2.11, F19 2.13, F64 2.19, F72 2.19, F8 2.30"}, "gap_eV": {"r²SCAN+rVV10": 6.17, "HSE06-D3(BJ)": 7.77}, "dipole_e_Å": 0.2, "positions_Å": "F39 10.83 -3.71 14.05; F54 17.35 -6.09 15.37; F60 8.37 -4.95 13.74; F77 12.93 -8.37 13.70; Hf85 11.38 -7.84 12.42; Hf86 11.46 -1.85 14.67; Hf88 15.67 -5.58 14.66; Hf91 7.07 -4.49 12.45"}, {"state": "HfF₂(Me₂amd)₂", "formula": "HfC₈H₁₈N₄F₂", "bonded_neighbours_Å": {"Hf1": "F2 1.92, F3 1.93, N8 2.19, N19 2.19, N4 2.25, N23 2.25, C6 2.67, C21 2.67"}, "bader_charges_e": {"Hf1": 2.71, "F2": -0.73, "F3": -0.73, "N4": -1.35, "N8": -1.34, "N19": -1.34, "N23": -1.35}, "homo_lumo_gap_eV": {"r²SCAN+rVV10": 3.84, "HSE06-D3(BJ)": 4.8}, "positions_Å": "Hf1 10.60 8.85 10.32; F2 11.18 9.82 11.89; F3 11.46 7.17 10.69; N4 10.42 10.70 9.06; C5 9.69 11.93 8.90; C6 11.40 10.33 8.25; C7 11.88 11.10 7.06; N8 11.94 9.16 8.62; C9 13.00 8.53 7.87; H10 8.94 11.99 9.69; H11 9.16 11.98 7.94; H12 10.32 12.82 8.98; H13 11.70 10.51 6.15; H14 12.95 11.26 7.12; H15 11.37 12.06 6.96; H16 12.71 8.33 6.83; H17 13.91 9.13 7.85; H18 13.24 7.58 8.34; N19 8.53 8.91 11.05; C20 7.72 9.43 12.11; C21 8.02 8.24 10.01; C22 6.56 7.94 9.89; N23 8.95 7.90 9.13; C24 8.67 7.14 7.94; H25 8.36 9.94 12.83; H26 7.18 8.64 12.65; H27 6.97 10.16 11.76; H28 5.99 8.87 9.88; H29 6.33 7.37 9.00; H30 6.23 7.37 10.77; H31 7.97 7.65 7.27; H32 8.26 6.15 8.17; H33 9.60 6.99 7.40"}, {"state": "HfF₄", "formula": "HfF₄", "bonded_neighbours_Å": {"Hf1": "F5 1.89, F2 1.89, F4 1.89, F3 1.89"}, "bader_charges_e": {"Hf1": 2.78, "F5": -0.69}}]}, "run_times": ["r²SCAN+rVV10 relaxation in our DFT code, with the learned potential PET-MAD choosing the steps, 19 runs (100 to 133 atoms): 50 to 567 s each on 16 vCPUs (AMD EPYC, Intel Xeon).", "r²SCAN+rVV10 single point in our DFT code, with a search for lower electronic states, 19 runs (100 to 133 atoms): 89 to 973 s each on 16 vCPUs (AMD EPYC, AMD EPYC 9755, Intel Xeon).", "search for low forms with the learned potential PET-MAD and D3(BJ), 7 runs (100 to 133 atoms): 1,380 to 5,637 s each on 16 vCPUs (AMD EPYC, Intel Xeon).", "search for low forms with the learned potential PET-MAD and D3(BJ) (105 atoms): 1,984 s on 32 vCPUs (AMD EPYC).", "rev-vdW-DF2 single point in our DFT code, with a search for lower electronic states, 5 runs (100 to 133 atoms): 50 to 157 s each on 16 vCPUs (AMD EPYC, AMD EPYC 9755).", "RPBE single point in our DFT code, with a search for lower electronic states, 5 runs (100 to 133 atoms): 32 to 93 s each on 16 vCPUs (AMD EPYC, AMD EPYC 9755, Intel Xeon).", "HSE06-D3(BJ) single point in our DFT code, with a search for lower electronic states (105 atoms): 20 s on one H200.", "ωB97M-V single point in our DFT code, with a search for lower electronic states (105 atoms): 47 s on one H200.", "HSE06-D3(BJ) single point in our DFT code, with a search for lower electronic states, 2 runs (119 to 133 atoms): 25 to 26 s each on one H100.", "ωB97M-V single point in our DFT code, with a search for lower electronic states, 2 runs (119 to 133 atoms): 55 to 56 s each on one H100.", "search for a molecule's low forms with the learned potential OrbMol-v2, 4 runs (2 to 33 atoms): 16 to 343 s each on 8 vCPUs (AMD EPYC, Intel Xeon).", "r²SCAN+rVV10 relaxation of a molecule in our DFT code, with the learned potential OrbMol-v2 choosing the steps, 5 runs (2 to 33 atoms): 12 to 128 s each on 16 vCPUs (AMD EPYC).", "r²SCAN+rVV10 single point of a molecule in our DFT code, with a search for lower electronic states, 4 runs (2 to 16 atoms): 32 to 57 s each on 8 vCPUs (AMD EPYC).", "rev-vdW-DF2 single point of a molecule in our DFT code, with a search for lower electronic states, 3 runs (2 to 16 atoms): 18 to 47 s each on 8 vCPUs (AMD EPYC).", "RPBE single point of a molecule in our DFT code, with a search for lower electronic states, 3 runs (2 to 16 atoms): 9 to 29 s each on 8 vCPUs (AMD EPYC).", "HSE06-D3(BJ) single point of a molecule in our DFT code, with a search for lower electronic states (16 atoms): 27 s on 16 vCPUs (AMD EPYC).", "ωB97M-V single point of a molecule in our DFT code, with a search for lower electronic states (16 atoms): 129 s on 16 vCPUs (AMD EPYC).", "HSE06-D3(BJ) single point of a molecule in our DFT code, with a search for lower electronic states (2 atoms): 19 s on 8 vCPUs (AMD EPYC).", "ωB97M-V single point of a molecule in our DFT code, with a search for lower electronic states (2 atoms): 66 s on 8 vCPUs (AMD EPYC).", "HSE06-D3(BJ) single point in our DFT code, with a search for lower electronic states, 2 runs (100 atoms): 699 to 877 s each on 16 vCPUs (Intel Xeon).", "ωB97M-V single point in our DFT code, with a search for lower electronic states, 2 runs (100 atoms): 3,264 to 3,282 s each on 16 vCPUs (Intel Xeon).", "r²SCAN+rVV10 single point of a molecule in our DFT code, with a search for lower electronic states (33 atoms): 122 s on 16 vCPUs (AMD EPYC).", "rev-vdW-DF2 single point of a molecule in our DFT code, with a search for lower electronic states (33 atoms): 57 s on 16 vCPUs (AMD EPYC).", "RPBE single point of a molecule in our DFT code, with a search for lower electronic states (33 atoms): 50 s on 16 vCPUs (AMD EPYC).", "HSE06-D3(BJ) single point of a molecule in our DFT code, with a search for lower electronic states, 2 runs (5 to 33 atoms): 11 to 15 s each on one H200.", "ωB97M-V single point of a molecule in our DFT code, with a search for lower electronic states (33 atoms): 50 s on one H200.", "ωB97M-V single point of a molecule in our DFT code, with a search for lower electronic states (5 atoms): 17 s on one H100."]}